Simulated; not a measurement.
{"formula": "Ru2NbAl", "space_group": "P4/mmm", "property": "orbital make-up of the electronic states", "method": {"name": "r²SCAN, with Löwdin's projections of the states", "program": "our DFT code", "known_error": "In our tests on 61 crystals, our DFT code and VASP agreed within 0.05 eV on a centre and 1 point on a share nine times in ten, but another choice of orbitals often changes a share by 10 to 60% of itself, and typically moves a centre by 0.1 eV, or by 0.3 for an early metal's d and 0.7 for a metal's p."}, "notes": ["Our DFT code projects the states on free atoms' orbitals, made orthogonal by Löwdin's method, and our own script averages over energy, so counts and shares are approximate.", "A shell's centre is the mean energy of the middle 80% of its filled states, over all its element's atoms, and its marks are the means around their 10% and 90% points. Its count includes its share of the bonds, so a formally empty shell has one too.", "Energies are from the Fermi level, and states are counted down to −12 eV, or −17 for Nb 4d and Al 3p. A shell may have gaps between its marks, so its centre is a mean and needn't be a level. Weight in a distant band can pull a mark far out, and the centre too.", "Densities of states are of both spins, and are converged to about 5%, except beside narrow peaks and in dips. Those at the Fermi level are averaged over about 0.1 eV, so beside a steep edge they take in its tail.", "The rest of the states lies in shells that aren't named, such as most elements' outer s, or in no orbital, as between the atoms. Most metals' empty p shells aren't projected on, so their neighbours' counts and shares take in part of that weight."], "values": {"filled_shells": {"Ru 4d": {"electrons_per_atom": 7.4, "centre_eV": -3.14, "lower_mark_eV": -5.2, "upper_mark_eV": -1.4}, "Nb 4d": {"electrons_per_atom": 3.9, "centre_eV": -3.68, "lower_mark_eV": -5.4, "upper_mark_eV": -1.5}, "Al 3p": {"electrons_per_atom": 2.1, "centre_eV": -4.08, "lower_mark_eV": -7.0, "upper_mark_eV": -1.3}}, "states_at_the_fermi_level_per_eV_per_atom": 0.27, "mean_states_per_eV_per_atom_in_ranges_from_the_fermi_level": {"−1.5 to 0 eV": 0.42, "−0.3 to 0 eV": 0.18, "0 to 0.3 eV": 0.42, "0 to 1.5 eV": 0.86}, "shares_at_the_fermi_level_percent": {"Nb 4d": 50, "Ru 4d": 40, "Al 3p": 3, "the rest": 7}, "states_at_the_fermi_level_per_eV_per_atom_of_its_element": {"Ru 4d": 0.21, "Nb 4d": 0.53, "Al 3p": 0.036}}, "structure": {"cell": {"a": 3.099, "c": 6.073}, "sites": [["Ru", "2g", 0, 0, 0.2551], ["Nb", "1c", 0.5, 0.5, 0], ["Al", "1d", 0.5, 0.5, 0.5]], "relaxed_in": "r²SCAN", "starting_structure": "a calculated one from the Open Quantum Materials Database"}, "ground_state": {"method": "r²SCAN", "program": "our DFT code", "energy_above_hull_meV_per_atom": 94, "magnetic_order": "none"}, "notes_on_the_results": {"notes": ["Within 1.5 eV of the Fermi level the density of states, per eV and atom and averaged over about 0.1 eV, is highest (1.36) at the upper end of that range. Within 1.5 eV of the Fermi level it is lowest (0.12) at −0.45 eV.", "The remaining notes are on the crystal's structure and ground state.", "The crystal lies 94 meV per atom above another structure of this formula, a measured one (COD 1523383) in space group Fm-3m."]}, "run_times": {"this_property": ["Our DFT code, r²SCAN single point with density of states (4 atoms, 726 k-points, 4,851-point k-mesh for the density of states): 14 s on 4 vCPUs (Intel Xeon)."]}}